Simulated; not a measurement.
{"formula": "LaMgAu4In2", "space_group": "R-3m", "property": "Mössbauer parameters", "of": {"nucleus": "197Au"}, "method": {"name": "r²SCAN", "program": "dft", "known_error": "Those of linear gold(I) were 11 to 38% too small, and those of square-planar gold(III) up to 1.9 mm/s off, most of all where the measured one is near zero."}, "notes": ["Spin–orbit coupling is left out, which can move the gradients at and beside Au and In. In our tests it moved some heavy elements' by next to nothing, and Bi's in Bi₂Se₃ by over half.", "The line was fitted to shifts from −1.47 to +2.45 mm/s, so one outside that range may be further off."], "caution": "Some of these results are doubtful; see the notes after them.", "values": {"sites": {"Au1": {"isomer_shift_mm_per_s": null, "quadrupole_splitting_mm_per_s": -0.18, "Vzz_1e21_V_per_m2": -1.69, "asymmetry": 0, "Vzz_axis": "along c (towards a neighbouring In)"}, "Au2": {"isomer_shift_mm_per_s": null, "quadrupole_splitting_mm_per_s": 1.33, "Vzz_1e21_V_per_m2": 12.5, "asymmetry": 0, "Vzz_axis": "along c (towards a neighbouring Mg)"}}}, "structure": {"cell": {"a": 4.674, "c": 27.23}, "sites": [["La", "3a", 0, 0, 0], ["Mg", "3b", 0, 0, 0.5], ["Au", "6c", 0, 0, 0.1365], ["Au", "6c", 0, 0, 0.3947], ["In", "6c", 0, 0, 0.2431]], "relaxed_in": "r²SCAN", "starting_structure": "a calculated one from the Alexandria database"}, "ground_state": {"method": "r²SCAN", "program": "dft", "energy_above_hull_meV_per_atom": 23, "magnetic_order": "none"}, "notes_on_the_results": {"notes": ["The parameters are for atoms at rest. Velocities are for the γ ray of 77.3 keV. The splitting has the sign of eQVzz, for the ground level's tabulated quadrupole moment Q of +547 mb (Stone, IAEA, INDC(NDS)-0833, 2021). A site's number counts its element's sites in the structure's order.", "At Au1 the isomer shift comes out as +2.99 mm/s.", "At Au1, a coarser mesh of k-points changes the quadrupole splitting by 0.01 mm/s.", "At Au2 the isomer shift comes out as +6.00 mm/s.", "By Löwdin's projections in the DFT code, Au1's d orbitals hold 9.74 electrons, and dxy + dx²−y² − (dxz + dyz)/2 − dz² is +0.01, with z along the axis of Vzz; Au2's d orbitals hold 9.65 electrons, and dxy + dx²−y² − (dxz + dyz)/2 − dz² is −0.04, with z along the axis of Vzz. These counts move charge from anions to cations, so they compare only between sites with like neighbours, and to about 0.03 electron. A positive imbalance makes Vzz more positive, but uneven p orbitals, which aren't counted, often outweigh it.", "The isomer shift is against a source in Pt, from the density at the nucleus by a straight line that is fitted to the measured shifts of 12 sites. It misses those by nearly a fifth of their range, so the shift isn't given as a value."]}, "run_times": {"this_property": ["r²SCAN single point with electric field gradients (8 atoms, 2,700 k-points): 85 s on 4 vCPUs (Intel Xeon).", "r²SCAN single point with electric field gradients on a coarser k-mesh as a check (8 atoms, 1,323 k-points): 33 s on 4 vCPUs (Intel Xeon).", "r²SCAN single point (8 atoms, 578 k-points): 30 s on 4 vCPUs (AMD EPYC).", "Together these used 9.9 vCPU-minutes."]}}